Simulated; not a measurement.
{"formula": "Mn3Pd5", "space_group": "Cmmm", "property": "surface energy and work function", "of": {"face": "(1 1 0)", "terminations": ["MnPd, with Pd at 1.26 Å beneath it as cut", "Pd, with Mn at 0.19 Å beneath it as cut"]}, "method": {"name": "r²SCAN on a slab", "program": "dft", "known_error": "In our r²SCAN tests on four faces of Fe and Ni, work functions were 0.25 to 1.0 eV too low, and Fe's mean surface energy matched measurement; other magnets' are untested."}, "notes": ["The slab was started in the crystal's magnetic order, and no other was tried at the face.", "The surface stress is rough: in our test on one face of a metal, it went from 0.8 to 1.9 N/m with the mesh and the thickness.", "The moments are sizes, for each element's outermost atoms, however deep those lie. Each is within a sphere whose radius is about 0.4 of its atom's shortest bond, so a change in that bond at the face changes the value by that alone.", "The cut breaks 32.1 Mn–Pd (2.64 to 2.74 Å), 13.7 Pd–Pd (2.72 to 2.83 Å) and 9.2 Mn–Mn (2.92 Å) bonds per nm², for the two new faces together.", "The slab's two sides differ, so its energy and stress are their means, and any pair of numbers is in the order of the terminations.", "The slab is bare and stoichiometric. A learned potential (PET-OMat) chose its cut and starting positions, from which r²SCAN relaxed it, with its middle held. A reconstruction may have been missed, and no other thickness was tried.", "The remaining notes are on the crystal's structure and ground state.", "r²SCAN can give a metal moments that are too large, or that the real one lacks, and can choose the wrong order.", "r²SCAN's large moments on Mn made several metals' volumes over 5% too large in our tests."], "structure": {"cell": {"a": 7.435, "b": 7.968, "c": 4.006}, "sites": [["Mn", "2a", 0, 0, 0], ["Mn", "4j", 0, 0.2668, 0.5], ["Pd", "2b", 0.5, 0, 0], ["Pd", "4e", 0.25, 0.25, 0], ["Pd", "4h", 0.2322, 0, 0.5]], "relaxed_in": "r²SCAN", "starting_structure": "a calculated one from the Materials Project", "slab": {"atoms": 16, "thickness_A": 10.9, "surface_cell": {"a": 4.01, "b": 5.45, "gamma": 90.0}}}, "values": {"mean_surface_energy_J_per_m2": 1.78, "work_function_eV": [3.99, 4.31], "mean_tensile_surface_stress_averaged_over_directions_N_per_m": 1.2, "outer_atoms_move_out_from_slab_middle_A": [{"Pd": -0.06, "Mn": -0.09}, {"Pd": -0.13}], "moment_within_spheres_of_topmost_atoms_μB": [{"Mn": 4.26}, {"Mn": 4.29}], "their_moment_within_spheres_in_the_crystal_μB": [{"Mn": 4.15}, {"Mn": 4.16}]}, "ground_state": {"method": "r²SCAN", "program": "dft", "energy_above_hull_meV_per_atom": 2, "magnetic_order": "ferrimagnetic"}, "notes_on_the_results": {"notes": ["Another cut of this face gives 1.81 J/m²."]}, "run_times": {"this_property": ["The learned potential PET-OMat, first guess at the structure, which DFT may not use (8 atoms): 9 s on 4 vCPUs (AMD EPYC).", "The learned potential PET-OMat, screening and relaxations of candidate slabs, 3 runs (at most 96 atoms): from 29 s (1 face) to 3.1 min (12 faces) on 16 vCPUs, summing to 4.0 min.", "r²SCAN relaxation in a fixed cell, 4 runs (spin-polarised, cell with vacuum): from 1.9 min (16 atoms, 63 k-points, 3 steps) to 9.7 min (40 atoms, 28 k-points, 4 steps) on 16 vCPUs, summing to 24 min.", "r²SCAN single point, 8 runs (spin-polarised): from 56 s (8 atoms, 1,700 k-points) to 13 min (40 atoms, 60 k-points, cell with vacuum) on 16 vCPUs, summing to 32 min.", "Together these used 16 vCPU-hours.", "These runs were for 4 cuts of its faces together."]}}